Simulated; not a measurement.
{"formula": "Zr3Al2", "space_group": "P4_2/mnm", "property": "Raman spectrum", "method": {"name": "harmonic modes at Γ, from force constants by perturbation theory in r²SCAN", "program": "The DFT code, with our own scripts for the modes and their symmetries", "known_error": "In our tests on 8 metals, half of 23 measured Raman lines were met within 2.1%, but three were 13 to 15% off."}, "notes": ["The lines' areas aren't calculated.", "The k-points can move a metal's low modes far: in our tests a denser mesh raised one by half in one metal, and made a large imaginary one real in another."], "caution": "Some of these results are doubtful; see the notes after them.", "values": {"lines_allowed_by_symmetry": 20, "strongest_line_cm-1": null, "strongest_line_percent_of_area": null, "strongest_line_efficiency_1e-9_per_cm_per_sr": null, "total_efficiency_1e-9_per_cm_per_sr": null, "lines": [{"frequency_cm-1": 35, "symmetry": "B1g", "kinetic_energy_and_motion": "Zr 100%"}, {"frequency_cm-1": 45, "symmetry": "B2g", "kinetic_energy_and_motion": "Zr 99%"}, {"frequency_cm-1": 70, "symmetry": "A1g", "kinetic_energy_and_motion": "Zr 78%, Al 22%"}, {"frequency_cm-1": 85, "symmetry": "Eg", "kinetic_energy_and_motion": "Zr 86%"}, {"frequency_cm-1": 108, "symmetry": "B1g", "kinetic_energy_and_motion": "Zr 97%"}, {"frequency_cm-1": 121, "symmetry": "B1g", "kinetic_energy_and_motion": "Zr 95%"}, {"frequency_cm-1": 128, "symmetry": "Eg", "kinetic_energy_and_motion": "Zr 95%"}, {"frequency_cm-1": 153, "symmetry": "A1g", "kinetic_energy_and_motion": "Zr 89%"}, {"frequency_cm-1": 155, "symmetry": "Eg", "kinetic_energy_and_motion": "Zr 94%"}, {"frequency_cm-1": 158, "symmetry": "Eg", "kinetic_energy_and_motion": "Zr 94%"}, {"frequency_cm-1": 165, "symmetry": "B2g", "kinetic_energy_and_motion": "Zr 99%"}, {"frequency_cm-1": 190, "symmetry": "B2g", "kinetic_energy_and_motion": "Zr 99%"}, {"frequency_cm-1": 261, "symmetry": "Eg", "kinetic_energy_and_motion": "Al 89%"}, {"frequency_cm-1": 266, "symmetry": "B1g", "kinetic_energy_and_motion": "Al 92%"}, {"frequency_cm-1": 267, "symmetry": "Eg", "kinetic_energy_and_motion": "Al 89%"}, {"frequency_cm-1": 283, "symmetry": "B2g", "kinetic_energy_and_motion": "Al 98%"}, {"frequency_cm-1": 292, "symmetry": "Eg", "kinetic_energy_and_motion": "Al 92%"}, {"frequency_cm-1": 316, "symmetry": "A1g", "kinetic_energy_and_motion": "Al 77%, Zr 23%"}, {"frequency_cm-1": 385, "symmetry": "B2g", "kinetic_energy_and_motion": "Al 99%"}, {"frequency_cm-1": 393, "symmetry": "A1g", "kinetic_energy_and_motion": "Al 90%"}], "optical_modes_by_where_symmetry_allows_them": {"Raman": "4A1g + 4B1g + 5B2g + 7Eg", "infrared": "4A2u + 8Eu", "neither Raman nor infrared": "2A1u + 3A2g + 4B1u + B2u"}}, "structure": {"cell": {"a": 7.66, "c": 6.977}, "sites": [["Zr", "4d", 0, 0.5, 0.25], ["Zr", "4f", 0.1582, 0.1582, 0], ["Zr", "4g", 0.3025, 0.6975, 0], ["Al", "8j", 0.3792, 0.3792, 0.2151]], "relaxed_in": "r²SCAN", "starting_structure": "a calculated one from the Materials Project"}, "ground_state": {"method": "r²SCAN", "program": "dft", "energy_above_hull_meV_per_atom": 37, "magnetic_order": "none"}, "notes_on_the_results": {"notes": ["In r²SCAN the crystal has no gap, so any laser would be in resonance.", "A separate calculation of its harmonic spectrum, by frozen waves, found no imaginary mode at its own wavevectors.", "The remaining notes are on the crystal's structure and ground state.", "Learned potentials relaxed some other structures of this formula and put them higher, and DFT didn't calculate them, so one may still be lower."]}, "run_times": {"this_property": ["r²SCAN DFPT Γ-point phonons with their ground state (20 atoms, 250 k-points): 39 min on 16 vCPUs (Intel Xeon)."]}}